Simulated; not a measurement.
{"formula": "SrCu4Al6", "space_group": "P-6m2", "property": "optical response and colour of a metal", "method": {"name": "r²SCAN", "program": "dft", "known_error": "In our tests on 21 metals, its reflectance near 633 nm missed the measured one by 4 percentage points in the median, but by 19 to 28 in copper, TiN and AuAl₂, and in an earlier test by 38 in VN."}, "notes": ["The spectrum is that of independent particles, without local fields or spin–orbit coupling. The free electrons' damping isn't calculated, but taken as 0.1 eV. The transitions between bands are smeared by 0.1 eV, and their lifetimes, which would smooth peaks and dips, are left out.", "A reflectance is a flat surface's at normal incidence, and the colour is that of its mirror reflection in daylight. They and ε are means over polarisations. The film is free-standing and has that mean ε, and the sunlight is AM1.5G. The sphere is far smaller than the wavelength, and a value for a range is a mean over photon energy. The dip is the lowest clear local minimum from 390 to 750 nm, and its place is only rough.", "r²SCAN puts the filled d bands of Cu too high, so any transitions from them begin too low, in a true metal by some tenths of an eV.", "The lowest plasmon is taken as the first energy at which ε₁ rises through zero with an ε₂ under 2, or under 5 if that zero is sharp. The strongest peak of energy loss can lie far higher. Over 8 eV ε₁ often grazes zero, so the plasmon can be many eV wide, and another zero could have counted. Its energy hasn't been tested against measurement."], "structure": {"cell": {"a": 7.082, "c": 4.043}, "sites": [["Sr", "1a", 0, 0, 0], ["Cu", "1c", "1/3", "2/3", 0], ["Cu", "3k", 0.7887, 0.2113, 0.5], ["Al", "3j", 0.5346, 0.4654, 0], ["Al", "3k", 0.2035, 0.7965, 0.5]], "relaxed_in": "r²SCAN", "starting_structure": "a calculated one from the Alexandria database"}, "values": {"unscreened_plasma_energy_of_free_electrons_eV": 4.68, "least_unscreened_plasma_energy_over_polarisations_eV": 3.99, "polarisation_of_plasmon_and_onset": "along c", "lowest_plasmon_eV": 14.45, "interband_onset_eV": null, "reflectance_percent": {"450 nm": 64, "550 nm": 64, "633 nm": 66, "650 nm": 66}, "permittivity_at_633_nm": {"ε1": -10, "ε2": 29}, "dip_in_reflectance": {"wavelength_nm": 490, "reflectance_percent": 62}, "interband_ε2": {"0.5 eV": 110, "0.75 eV": 69, "1 eV": 50, "1.25 eV": 33, "1.5 eV": 33, "2 eV": 27, "3 eV": 17, "5 eV": 4.9}, "plasmonic_quality_−ε1/ε2_at_633_nm": 0.36, "colour_CIELAB": {"L*": 84, "a*": 2, "b*": 0, "C*": 2}, "sunlight_absorbed_by_an_opaque_piece_percent": 32, "daylight_through_a_10_nm_film_percent": 17, "width_of_hyperbolic_range_eV": 0.0, "absorption_of_a_small_sphere_in_water_um2_per_um3": {"400 to 700 nm": 11, "700 to 1350 nm": 3.8}, "mean_interband_ε2_from_800_to_2500_nm": 54}, "ground_state": {"method": "r²SCAN", "program": "dft", "energy_above_hull_meV_per_atom": 38, "magnetic_order": "none"}, "notes_on_the_results": {"notes": ["The free electrons' plasma energy is 4.68 eV (4.0 across c and 5.8 along c). The plasmon is given for light polarised along c, where the crystal conducts best. That polarisation's ε₁ first rises through zero at 2.27 eV, but with an ε₂ of 19 that is too damped to count as a plasmon. The lowest zero that is sharp, or has little loss, is the plasmon at 14.45 eV.", "For light polarised along c, the ε₂ of the transitions between bands is already over 1 at 0.3 eV, the lowest energy that is looked at, so no onset is given. A clear window, in which it stays under 1 just above the plasmon, is looked for only where the plasmon lies under 5 eV.", "At 633 nm, depending on the polarisation, it reflects 67% across c and 64% along c, a contrast of 3 points.", "The absorption of a small sphere of it in water has no strong, clear peak between 0.5 and 5 eV, but rises to 100 μm² per μm³ by 5 eV. The sphere's plasmon needs ε₁ near −3.5 and a small ε₂.", "From 2.28 eV to 2.59 eV, ε₁ is negative for one polarisation and positive for another. But to count as hyperbolic it has to be larger in size than ε₂ in both, and no such range is 0.05 eV wide. Within that stretch it comes nearest at 2.48 eV, where ε is −11 + 19i across c and 1.7 + 23i along c."]}, "run_times": {"this_property": ["r²SCAN single point with independent-particle optics (11 atoms, 396 k-points, 58 empty bands): 22 min on 4 vCPUs (AMD EPYC)."]}}